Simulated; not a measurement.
{"formula": "Y4TeS3", "space_group": "P6_3/mmc", "property": "phonon-limited electrical resistivity", "method": {"name": "Harmonic phonons and their coupling to the electrons by linear response in r²SCAN, without spin–orbit coupling, and then the Boltzmann equation, whose result our own script scales to the converged plasma energy", "program": "dft", "known_error": "In our tests it gave 0.35 to 1.6 times the measured resistivities of 37 compounds, and typically 0.85 times."}, "notes": ["Te and S are ordered here on sites with like surroundings, over which a real sample may mix them at random. The resistivity is the ordered model's. Scattering by disorder is left out, and can far outweigh the phonons', so the disordered alloy's may be many times higher.", "The mesh of phonons stands for a supercell 12 Å wide. The electrons' smearing of 0.4 eV, with which the phonons were calculated, can hide a weak charge-density wave. For the sums over the Fermi surface, the phonons and their coupling were interpolated onto a much denser mesh.", "The resistivity that is given without an axis is the inverse of the conductivity's mean over directions, the mean free path is a mean too, and the plasma energy a root mean square.", "In our tests on 20 superconductors, λ in r²SCAN was typically 1.5 times the value inferred from experiment."], "caution": "Some of these results are doubtful; see the notes after them.", "structure": {"cell": {"a": 3.978, "c": 26.832}, "sites": [["Y", "4e", 0, 0, 0.1724], ["Y", "4f", "1/3", "2/3", 0.0617], ["Te", "2c", "1/3", "2/3", 0.25], ["S", "2a", 0, 0, 0], ["S", "4f", "1/3", "2/3", 0.6169]], "relaxed_in": "r²SCAN", "starting_structure": "a calculated one from the Alexandria database"}, "values": {"resistivity_300K_microohm_cm": 62, "resistivity_by_axis_300K_microohm_cm": {"a": 48, "c": 150}, "resistivity_rise_300K_percent_per_K": 0.36, "resistivity_77K_microohm_cm": 10, "resistivity_of_8nm_wire_along_best_of_three_axes_300K_microohm_cm": 72, "current_weighted_mean_free_path_300K_nm": 5.7, "drude_lifetime_300K_fs": 12, "electronic_thermal_conductivity_by_wiedemann_franz_300K_W_per_m_K": 12, "plasma_energy_eV": 2.6, "plasma_energy_by_axis_eV": {"a": 2.9, "c": 1.6}, "root_mean_square_fermi_speed_1e6_m_per_s": 0.43, "states_of_both_spins_at_fermi_level_per_eV_per_atom": 0.32, "electron_phonon_coupling_lambda": 0.32, "transport_electron_phonon_coupling": 0.36, "phonon_energy_below_which_half_of_the_transport_coupling_lies_meV": 15, "phonon_energy_below_which_half_of_the_resistivity_at_77K_lies_meV": 14}, "ground_state": {"method": "r²SCAN", "program": "dft", "energy_above_hull_meV_per_atom": 9, "magnetic_order": "none"}, "notes_on_the_results": {"notes": ["In μΩ cm, the resistivity is 1207 times the transport coupling, λ_tr, over the square of the plasma energy in eV, times 0.96 for how fully 300 K excites the phonons, and times 0.99 for the rest: the current favours the states that scatter least, and the bands change within kT of the Fermi level. The rise with temperature and the value at 77 K are by Ziman's formula, which at 77 K lay 10 to 80% above the full Boltzmann equation in our tests.", "The wire is a square one along a, the best of three directions at right angles, whose walls scatter every electron diffusely. Wires in other directions may differ: in our two tests on cubic metals, they gave up to 7% more in NiAl, and about twice as much in ReO₃.", "The mean free path isn't scaled to the converged plasma energy, and its convergence with the mesh for the Fermi surface wasn't checked. With an eighth of the points on the mesh for the Fermi surface, the resistivity comes out 2% lower, and changes by up to 2% along single directions, and the wire's differs by 2%. The full mesh's density of states is within 3% of the converged one. The phonons' own mesh wasn't refined. The phonons were calculated directly at none of the wavevectors that would double the primitive cell, so an instability there could be missed."]}, "run_times": {"this_property": ["r²SCAN single point, 2 runs (16 atoms): 8 s (36 k-points) and 30 s (294 k-points) on 4 vCPUs (Intel Xeon).", "r²SCAN relaxation (16 atoms, 200 k-points, 2 steps): 12 s on 16 vCPUs (Intel Xeon).", "r²SCAN DFPT electron–phonon coupling with its ground state, Boltzmann resistivity and Eliashberg equations (16 atoms, 243 k-points, 9-point q-mesh, 4,608-point fine k- and q-mesh): 95 min on 60 vCPUs (Intel Xeon).", "Together these used 95 vCPU-hours."]}}